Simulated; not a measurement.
{"formula": "PbF2", "space_group": "Fm-3m", "property": "elastic stiffness", "method": {"name": "r²SCAN, from the stresses under strains of about 1% with the atoms relaxed, at 0 K", "program": "dft", "known_error": "In our tests of r²SCAN on semiconductors and insulators without moments, the bulk modulus was typically 6% from the measured one (167 crystals), and the shear modulus 4%, mostly too high (57)."}, "notes": ["The constants are the independent ones, in Voigt's notation.", "The first three moduli are a polycrystal's, as Hill's means of Reuss's and Voigt's bounds, and they give the sound speeds and the Debye temperature. The hydrostatic bulk modulus is a single crystal's, in the limit of zero pressure. The minimum conductivity is Cahill's estimate of what vibrations alone would carry in the same solid fully disordered, at high temperature, and isn't the crystal's.", "An elastically stable crystal can still have unstable vibrations.", "The values leave out spin–orbit coupling.", "The remaining notes are on the crystal's structure and ground state.", "Without spin–orbit coupling, the gap in r²SCAN of a halide of Tl or Pb is typically about 10% too narrow.", "With spin–orbit coupling a gap in r²SCAN is usually too narrow, so it needn't be nearer the real one than the gap without."], "structure": {"cell": {"a": 5.921}, "sites": [["Pb", "4a", 0, 0, 0], ["F", "8c", 0.25, 0.25, 0.25]], "relaxed_in": "r²SCAN", "starting_structure": "a measured one from the Crystallography Open Database"}, "values": {"bulk_modulus_GPa": 77.3, "shear_modulus_GPa": 24.7, "young_modulus_GPa": 66.9, "poisson_ratio": 0.36, "elastically_stable": true, "elastic_constants_GPa": {"C11": 113, "C12": 59.2, "C44": 23.2}, "density_g_per_cm3": 7.84, "hydrostatic_bulk_modulus_GPa": 77.3, "bulk_modulus_bounds_GPa": [77.3, 77.3], "shear_modulus_bounds_GPa": [24.6, 24.8], "universal_anisotropy_index": 0.03, "bulk_over_shear_modulus": 3.13, "young_moduli_along_x_y_z_GPa": [72.8, 72.8, 72.8], "linear_compressibilities_along_x_y_z_per_TPa": [4.31, 4.31, 4.31], "longitudinal_sound_speed_km_per_s": 3.75, "transverse_sound_speed_km_per_s": 1.77, "mean_sound_speed_km_per_s": 2.0, "debye_temperature_K": 230, "minimum_lattice_thermal_conductivity_W_per_m_K": 0.61}, "measured": ["The measured bulk modulus is 63 GPa, at 296 K, from adiabatic elastic data (assessed by Varotsos, arXiv:1705.03747, 2017).", "The measured hardness is 1.33 GPa, a Vickers hardness, on the (111) face, on a single crystal (quoted by Buchinskaya et al., Crystallography Reports, 2025).", "The measured elastic constants are C₁₁ = 96.1 GPa and C₁₂ = 47.1 GPa, at room temperature (quoted by Erk et al., Physical Chemistry Chemical Physics, 2011).", "The measured elastic constant C₄₄ is 20.8 GPa, at room temperature, on a single crystal (Jamieson et al., Journal of Geophysical Research, 1986).", "Crystals usually soften as they warm, so a modulus that is measured at room temperature tends to lie below the true one at 0 K.", "A hardness depends on the load, and on the sample's defects and grain size.", "Measured: C11 88.8 GPa (cubic, single crystal, 300 K).", "Measured: C11 88.8 GPa (fluorite, single crystal).", "Measured: C12 47.2 GPa (fluorite, single crystal).", "Measured: C12 47.2 GPa (cubic, single crystal, 300 K).", "Measured: C44 24.54 GPa (cubic, single crystal, 300 K).", "Measured: C44 24.54 GPa (fluorite, single crystal).", "Measured: Debye temperature 219 K (cubic).", "Measured: Debye temperature 218.8 K (fluorite, single crystal, 298 K, from elastic constants, from Hill average velocities, resonance).", "Measured: Poisson's ratio 0.33 (β).", "Measured: Poisson's ratio 0.334 (fluorite, single crystal, 298 K, Hill average of single-crystal constants, resonance).", "Measured: Poisson's ratio 0.334 (fluorite, 298 K, Hill average of single-crystal elastic constants, resonance).", "Measured: Young's modulus 60.6 GPa (β).", "Measured: bulk modulus 64 GPa (neutron diffraction under pressure).", "Measured: bulk modulus 60.17 GPa (fluorite, 298 K, adiabatic, from single-crystal elastic constants, resonance).", "Measured: bulk modulus 61.07 GPa (fluorite, 300 K, adiabatic, from single-crystal elastic constants, ultrasonic pulse).", "Measured: density 7.763 g/cm³ (fluorite, single crystal, 291 K).", "Measured: density 7658 kg/m³ (cubic, fluorite type (C1)).", "Measured: density 7.79 g/cm³ (fluorite, single crystal, 300 K, X-ray density).", "Measured: longitudinal speed of sound 3.407 km/s (fluorite, 298 K, Hill average of single-crystal elastic constants, resonance).", "Measured: longitudinal speed of sound 3.431 km/s (fluorite, single crystal, 300 K, Hill average of single-crystal constants, ultrasonic pulse).", "Measured: longitudinal speed of sound 3.407 km/s (fluorite, single crystal, 298 K, Hill average of single-crystal constants, resonance).", "Measured: mean speed of sound 1.94 km/s (Debye-model mean phonon velocity).", "Measured: shear modulus 22.97 GPa (fluorite, 300 K, Hill average of single-crystal elastic constants, ultrasonic pulse).", "Measured: shear modulus 22.7 GPa (β).", "Measured: transverse speed of sound 1.7 km/s (fluorite, 298 K, Hill average of single-crystal elastic constants, resonance).", "Measured: transverse speed of sound 1.717 km/s (fluorite, single crystal, 300 K, Hill average of single-crystal constants, ultrasonic pulse)."], "ground_state": {"method": "r²SCAN", "program": "dft", "energy_above_hull_meV_per_atom": 0, "magnetic_order": "none"}, "run_times": {"this_property": ["r²SCAN relaxation in a fixed cell for the elastic constants, 2 runs (3 atoms, 7×7×7 k-mesh, 3 steps): 4 to 5 s each on 4 vCPUs (AMD EPYC 9R45)."]}}